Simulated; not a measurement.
{"formula": "BaCuSF", "space_group": "P4/nmm", "property": "a U for most anions' p and metals' d shells, and the gap", "method": {"name": "ACBN0, starting from the crystal as relaxed in r²SCAN", "program": "Octopus 16.4; Quantum ESPRESSO 7.5", "run_in": "PBEsol+U by ACBN0", "as_run": ["Octopus calculated a U, less its J, for each shell below, from its own orbitals and occupations by ACBN0, self-consistently in PBEsol, without spin or spin–orbit coupling and with no atom moved."], "by_quantity": ["band gap: PBEsol with ACBN0's U's"], "in_general": "ACBN0 gives most anions' p shells and most metals' filled or filling d shells a U, from their Hartree–Fock energy, self-consistently in PBEsol without spin–orbit coupling. Its orbitals aren't orthogonalised, which can change gaps by 1 eV. A magnet starts from its ground state's order, and its orbitals' states aren't searched. On 67 crystals, four magnetic, our tests missed measured gaps by 0.5 eV on average, and by up to 2.4. Octopus calculates the U's and the bands, and Quantum ESPRESSO checks the gap with the same U's. Our own scripts read the gaps from them."}, "notes": ["Octopus calculated a U, less its J, for each shell below, from its own orbitals and occupations by ACBN0, self-consistently in PBEsol, without spin or spin–orbit coupling and with no atom moved.", "The band edges were sought on the k-mesh, and at the ground state's own edges and nearest valleys."], "values": {"band_gap_by_ACBN0_in_eV": 2.39, "mean_U_of_the_most_electronegative_anion's_p_shell_by_ACBN0_in_eV": 5.7}, "structure": {"origin_choice": 2, "cell": {"a": 4.092, "c": 9.071}, "sites": [["Ba", "2c", 0.25, 0.25, 0.3209], ["Cu", "2a", 0.75, 0.25, 0], ["S", "2c", 0.25, 0.25, 0.8568], ["F", "2b", 0.75, 0.25, 0.5]], "relaxed_in": "r²SCAN", "starting_structure": "a calculated one from the Materials Project"}, "notes_on_the_results": {"notes": ["Hubbard U: Cu 3d 8.38, F 2p 5.70 and S 3p 1.26 eV. No other shell gets one. A state counts towards a U by its share on that shell, so the U is smaller, often by half, where the shell's band mixes with another.", "Band gap: those U's give 2.39 eV (Quantum ESPRESSO, which checks it, gives 2.39 eV). It is direct. In plain PBEsol, on the same structure, the gap is 1.50 eV."]}, "run_times": {"this_calculation": ["Octopus, PBEsol ACBN0 self-consistent DFT+U ground state with a second run without U (8 atoms, 32 k-points, 24×24×54 real-space grid): 5.6 min on 16 vCPUs (AMD EPYC)."]}}